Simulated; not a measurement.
{"formula": "CuNb3O8", "space_group": "P2_1/c", "property": "point defect", "of": {"defect": "N on O's site", "site": ["O", "4e", 0.3507, 0.6028, 0.5387]}, "method": {"name": "r²SCAN supercell at one k-point, searched from several starting structures in PBEsol, corrected for its size, and set against HSE06's band edges", "program": "VASP 6.6.1, with our DFT code for the band edges and the permittivity, and pydefect 0.10.1 for the correction", "known_error": "Twenty-four acceptors' levels were 0.26 eV from measured ones on average, and mostly too deep; formation energies were 0.5 eV off for Schottky and Frenkel pairs, nearly all in halides, and a like calculation of neutral oxygen vacancies was 0.8 eV off."}, "notes": ["N₂ and O₂ are taken as no richer than at 1000 K and 1 bar, and all else is at 0 K.", "The remaining notes are on the crystal's structure and ground state.", "r²SCAN binds monovalent Cu in oxides too weakly against divalent Cu and the metal, by about 0.1 eV for each Cu atom in our test against measurement. So it makes Cu₂O unstable against CuO and Cu, though the real one is stable.", "r²SCAN puts Cu's and Ag's filled d levels too high, so such a compound's gap is typically 0.8 to 1.5 eV too narrow, and can close."], "caution": "Some of these results are doubtful; see the notes after them.", "structure": {"cell": {"a": 7.523, "b": 5.047, "c": 15.314, "beta": 107.35}, "sites": [["Cu", "4e", 0.2409, 0.244, 0.0801], ["Nb", "4e", 0.0164, 0.7448, 0.1645], ["Nb", "4e", 0.2478, 0.7494, 0.4242], ["Nb", "4e", 0.4911, 0.2378, 0.3324], ["O", "4e", 0.0032, 0.0692, 0.0987], ["O", "4e", 0.0849, 0.581, 0.7844], ["O", "4e", 0.1475, 0.0734, 0.4527], ["O", "4e", 0.2349, 0.6025, 0.1549], ["O", "4e", 0.2782, 0.0781, 0.8452], ["O", "4e", 0.3507, 0.6028, 0.5387], ["O", "4e", 0.416, 0.0724, 0.2182], ["O", "4e", 0.4585, 0.5737, 0.8995]], "relaxed_in": "r²SCAN", "starting_structure": "a calculated one from the Materials Project"}, "values": {"host_band_gap_eV": 1.77, "stable_charges": [0, -1], "transition_levels": [{"charges": "0/-1", "above_valence_band_eV": 0.05, "below_conduction_band_eV": 1.73, "kind": "shallow acceptor"}], "formation_energy_with_fermi_level_at_valence_band_top_eV": {"0": 3.58, "-1": 3.62}, "formation_energy_with_fermi_level_in_mid_gap_eV": 2.74, "growth_for_these_energies": {"favours_the_defect": "most", "chemical_potentials_from_elements_at_0_K_eV": {"N": -1.03, "O": -1.54}, "in_equilibrium_with": ["the phases into which the crystal would decompose, in its place", "elemental Cu", "N₂ gas at 1000 K and 1 bar", "solid CuO from the Materials Project"]}}, "ground_state": {"method": "r²SCAN", "program": "our DFT code", "energy_above_hull_meV_per_atom": 18, "magnetic_order": "none"}, "notes_on_the_results": {"notes": ["Charges from +1 to −1 were calculated, in a supercell of 96 atoms whose images lie 9.1 Å apart. There, at one mean-value k-point, away from Γ, VASP relaxed eleven defect structures with PBEsol, and then, with r²SCAN, the best at each charge that the defect held. A relaxation stops, often at its first step in the second functional, once it is predicted to gain under 4 meV more in the first or 8 meV in the second, and that gain is counted. One that runs out of steps may have up to 50 meV left. The size correction (after Kumagai and Oba) uses a static permittivity of 28 to 54 by axis. Of three sites it is on the one that is lowest at a charge of −1, by 0.05 and 0.15 eV in PBEsol. Its other charges were started only there, and on another site its levels may differ. Of the eight sites that O has, only three were calculated.", "Aligned by the mean electrostatic potential, HSE06's valence-band top lies 0.70 eV below r²SCAN's, and its conduction-band bottom 0.24 eV above r²SCAN's, whose gap is 0.84 eV with the supercell's settings. Unless it is said below, a deep level stays put while those edges move, so its depth changes by that edge's shift.", "The level (0/−1) is shallow: no deeper state of its hole was found by a search that began in PBEsol, and a hydrogen-like model with a calculated band mass of 5.5 free-electron masses binds it by roughly 0.048 eV.", "At a charge of −1, it has 2 Nb at 1.88 to 1.97 Å and 1 Cu at 1.93 Å, where O had 2 Nb at 1.85 to 2.14 Å and 1 Cu at 2.11 Å.", "These energies put the crystal 18 meV per atom above its competing phases of other formulas, which is within the functional's error, so it is taken as level with them, which narrows the chemical potentials' range or fixes them.", "With the Fermi level at the valence-band top, the formation energy is 4.89 eV at a charge of +1. By these runs that charge is never stable, and in a larger cell the defect may not keep it.", "By this method, one hole traps itself in the perfect crystal by perhaps 0.16 eV, which is more than a shallow level here binds it. So it may trap itself beside the defect too, and that level be deeper. Only the nearest neighbours are listed, so longer bonds may be left out."]}, "run_times": {"this_property": ["Our DFT code, r²SCAN single point (48 atoms, 18 k-points): 26 s on 4 vCPUs (AMD EPYC).", "Our DFT code, HSE06 single point with band energies (48 atoms, 32 k-points, bands at 2 k-points): 9.2 min on 32 vCPUs (AMD EPYC).", "Our DFT code, r²SCAN single point with band energies (48 atoms, 36 k-points, bands at 4 k-points): 18 s on 16 vCPUs (AMD EPYC).", "Our DFT code, r²SCAN DFPT Γ-point phonons, permittivity and Born charges with their ground state (48 atoms, 48 k-points, further k-points of its own for the field's response): 11 min on 16 vCPUs (AMD EPYC).", "pydefect, finite-size charge corrections, 12 runs: 2 to 4 s each on 4 vCPUs, summing to 31 s.", "Its runs, timed or not, include those on the perfect crystal, and any on an element, but not those behind its hull of competing phases."]}}